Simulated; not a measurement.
{"formula": "TaCl3", "space_group": "C2/m", "property": "relaxed structure and ground state", "method": {"name": "B3LYP", "program": "dft", "in_general": "The crystal is relaxed with density functional theory in a plane-wave PAW code, using B3LYP, a hybrid functional that was fitted to molecules, with a fifth of exact exchange, with spin. DFT starts from a learned potential's guess (PET-MAD or PET-OMat) where that lies near the starting structure, and from the starting structure too where the guess goes far. A few collinear magnetic orders are tried wherever a moment survives, and the relaxation keeps the starting symmetry unless such an order lowers it. All this is at 0 K, for perfectly ordered crystals, without zero-point energy, spin–orbit coupling, a Hubbard U or long-range dispersion forces. Here r²SCAN relaxes each crystal first and searches its magnetic orders. B3LYP then relaxes it again on a coarser k-mesh, and its energy is corrected to the usual mesh by the change that r²SCAN shows between the two. In HSE06, where we tested it, that leaves an error of about 2 meV per atom in an insulator, and up to 20 in a metal. Where both functionals give a crystal no moments and a gap of over 0.15 eV, and r²SCAN shows that the coarser mesh displaces its structure, that is corrected in the same way.", "caveats": ["We have no measured structure of TaCl₃. This layered one is hypothetical, and may not be the solid that was measured."]}, "caution": "Some of these results are doubtful; see the notes after them.", "structure": {"cell": {"a": 6.356, "b": 10.01, "c": 10.368, "beta": 99.14}, "sites": [["Ta", "4g", 0, 0.1308, 0], ["Cl", "4i", 0.2067, 0, 0.1728], ["Cl", "8j", 0.2127, 0.3287, 0.1314]], "relaxed_in": "B3LYP", "starting_structure": "a calculated one from the Alexandria database", "before_relaxation": {"space_group": "C2/m", "cell": {"a": 6.27, "b": 9.908, "c": 7.111, "beta": 105.27}, "sites": [["Ta", "4g", 0, 0.1333, 0], ["Cl", "4i", 0.2424, 0, 0.2536], ["Cl", "8j", 0.2338, 0.3306, 0.1957]]}}, "values": {"volume_Å3_per_atom": 40.71, "density_g_per_cm3": 2.93, "formation_energy_eV_per_atom": -1.375, "band_gap_eV": 1.84, "least_direct_gap_eV": 1.84, "magnetic_order": "none"}, "notes_on_the_results": {"notes": ["Relaxed TaCl₃: space group C2/m, 8 atoms in the primitive cell, 40.71 Å³ per atom, 2.93 g/cm³", "Neighbours: Ta has 6 Cl (2 at 2.43, 2 at 2.48 and 2 at 2.65 Å) and 1 Ta at 2.62 Å [TaCl₆ octahedron, angles 78 to 115°]. Cl1 has 2 Ta at 2.43 Å (65° apart). Cl2 has 2 Ta at 2.48 and 2.65 Å (102° apart).", "The strongest bonds, judged by their lengths, form layers, and the shortest contact between those is Cl–Cl at 7.20 Å.", "DFT ends in this structure both from the starting structure and from a learned potential's guess. Those two relaxations were in r²SCAN, from whose result B3LYP went on.", "Formation energy: −1.375 eV per atom, from bcc Ta (space group Im-3m) and Cl₂ molecules.", "Magnetism: no moments. No lower state with moments came from a search in r²SCAN, or from a start with high spins in B3LYP.", "r²SCAN had relaxed the crystal to 24.41 Å³ per atom.", "Band gap (B3LYP): 1.84 eV, direct, at the zone-boundary point k = (0, 1, 0). On this structure r²SCAN's gap is 0.71 eV, and direct. Here k is in the reciprocal axes of the conventional cell."], "on_the_method": {"caveats": ["Its layers, chains or molecules are all but unbound in this functional, so its volume probably depends on where the relaxation stopped."]}}, "run_times": {"this_calculation": ["The learned potential PET-MAD, first guess at the structure, which DFT may not use (8 atoms): 10 s on 4 vCPUs (AMD EPYC).", "r²SCAN single point, 8 runs (8 atoms): from 3 s (63 k-points, light settings) to 16 s (63 k-points, spin-polarised, light settings) on 4 vCPUs (AMD EPYC), summing to 75 s.", "r²SCAN relaxation, 2 runs (8 atoms): 5 s (192 k-points, 2 steps) and 10 s (100 k-points, 7 steps) on 16 vCPUs (AMD EPYC).", "r²SCAN relaxation, 2 runs (8 atoms, 48 k-points, 6 steps): 6 to 14 s each on 4 vCPUs (AMD EPYC).", "B3LYP single point, 3 runs (8 atoms): from 11 s (45 k-points) to 18 s (63 k-points) on 16 vCPUs (AMD EPYC), summing to 44 s.", "B3LYP single point, 2 runs (8 atoms, 45 k-points): 69 s (spin-polarised) and 82 s on 16 vCPUs.", "PBEsol+U single point (8 atoms, 18 k-points, spin-polarised): 4 s on 4 vCPUs (AMD EPYC).", "PBEsol+U search for the lowest filling of the orbitals (8 atoms, 18 k-points, spin-polarised, light settings): 67 s on 4 vCPUs (AMD EPYC).", "PBEsol+U single point (8 atoms, 18 k-points, spin-polarised): 5 s on 4 vCPUs (AMD EPYC).", "B3LYP relaxation, 2 runs (8 atoms): 23 s (30 k-points, 2 steps) and 2.4 min (45 k-points, 23 steps) on 16 vCPUs (AMD EPYC).", "r²SCAN single point with band energies (8 atoms, 63 k-points, bands at 151 k-points): 7 s on 16 vCPUs (AMD EPYC).", "r²SCAN single point with band energies, 2 runs (8 atoms, 63 k-points): 7 s (bands at 26 k-points) and 8 s (bands at 33 k-points) on 4 vCPUs (AMD EPYC).", "B3LYP single point with band energies (8 atoms, 63 k-points, bands at 1 k-point): 20 s on 16 vCPUs (AMD EPYC).", "Together these used 2.0 vCPU-hours."]}}